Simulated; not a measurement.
{"formula": "Pd2HfGa", "space_group": "Fm-3m", "property": "relaxed structure and ground state", "method": {"name": "HSEsol", "program": "dft", "in_general": "The crystal is relaxed with density functional theory in a plane-wave PAW code, using HSEsol, a hybrid of PBEsol with a quarter of exact exchange at short range, with spin. DFT starts from a learned potential's guess (PET-MAD or PET-OMat) where that lies near the starting structure, and from the starting structure too where the guess goes far. A few collinear magnetic orders are tried wherever a moment survives, and the relaxation keeps the starting symmetry unless such an order lowers it. All this is at 0 K, for perfectly ordered crystals, without zero-point energy, spin–orbit coupling, a Hubbard U or long-range dispersion forces. Here r²SCAN relaxes each crystal first and searches its magnetic orders. HSEsol then relaxes it again on a coarser k-mesh, and its energy is corrected to the usual mesh by the change that r²SCAN shows between the two. In HSE06, where we tested it, that leaves an error of about 2 meV per atom in an insulator, and up to 20 in a metal. Where both functionals give a crystal no moments and a gap of over 0.15 eV, and r²SCAN shows that the coarser mesh displaces its structure, that is corrected in the same way.", "caveats": ["HSEsol keeps HSE06's screening length, which HSE06's authors chose partly by its agreement with 13 solids' measured band gaps."]}, "notes": ["HSEsol began from r²SCAN's result, and ran on a coarser k-mesh. Its energy is corrected to the usual mesh by the change that r²SCAN shows between the two, which in a metal leaves it uncertain by 5 to 20 meV per atom."], "structure": {"cell": {"a": 6.329}, "sites": [["Pd", "8c", 0.25, 0.25, 0.25], ["Hf", "4a", 0, 0, 0], ["Ga", "4b", 0.5, 0.5, 0.5]], "relaxed_in": "HSEsol", "starting_structure": "a calculated one from the Alexandria database", "before_relaxation": {"space_group": "Fm-3m", "cell": {"a": 6.421}, "sites": [["Pd", "8c", 0.25, 0.25, 0.25], ["Hf", "4a", 0, 0, 0], ["Ga", "4b", 0.5, 0.5, 0.5]]}}, "values": {"volume_Å3_per_atom": 15.84, "density_g_per_cm3": 12.08, "formation_energy_eV_per_atom": -0.885, "band_gap_eV": 0.0, "magnetic_order": "none"}, "notes_on_the_results": {"notes": ["Relaxed Pd₂HfGa: space group Fm-3m, 4 atoms in the primitive cell, 15.84 Å³ per atom, 12.08 g/cm³", "Neighbours: Pd has 4 Hf at 2.74 Å, 4 Ga at 2.74 Å and 6 Pd at 3.16 Å. Hf has 8 Pd at 2.74 Å and 6 Ga at 3.16 Å. Ga has 8 Pd at 2.74 Å and 6 Hf at 3.16 Å.", "Formation energy: −0.885 eV per atom, from fcc Pd (space group Fm-3m, ferromagnetic in the lowest state that our search found in HSEsol, unlike the real metal), hcp Hf (space group P6_3/mmc) and α-Ga (space group Cmce).", "Magnetism: no moments. No lower state with moments came from a search in r²SCAN, or from a start with high spins in HSEsol.", "r²SCAN had relaxed the crystal to 16.20 Å³ per atom.", "Band gap (HSEsol): none, so it is a metal."]}, "run_times": {"this_calculation": ["The learned potential PET-MAD, first guess at the structure, which DFT may not use (4 atoms): 13 s on 4 vCPUs (Intel Xeon).", "r²SCAN single point, 6 runs (4 atoms): from 5 s (8×8×8 k-mesh, spin-polarised, light settings) to 14 s (15×15×15 k-mesh) on 4 vCPUs (Intel Xeon), summing to 49 s.", "r²SCAN relaxation, 2 runs (4 atoms, 4 steps): 8 s (8×8×8 k-mesh) and 17 s (15×15×15 k-mesh) on 4 vCPUs (Intel Xeon).", "HSEsol single point, 3 runs (4 atoms, 7×7×7 k-mesh): from 61 s to 1.9 min (spin-polarised) on 16 vCPUs, summing to 4.4 min.", "HSEsol relaxation (4 atoms, 7×7×7 k-mesh, 5 steps): 3.8 min on 16 vCPUs (Intel Xeon).", "Together these used 2.3 vCPU-hours."]}}